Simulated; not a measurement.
{"series": "Interstitial Ni at the dislocations of Si", "what_changes": "the dislocation", "about": "These values are gathered from the members' own records, and the series may have further members that aren't given here. A pair of members is compared in the methods that have both. The methods disagree on it if two put it in opposite orders, each by more than any stated margin, and it's otherwise too close to tell if one is within that margin. Signs are counted likewise. A percentage is null where the mean size is within the margin. Agreement between methods doesn't show that they're right.", "quantities": [{"quantity": "the binding energy at the best place found, with the Fermi level at mid-gap unless a note says otherwise, in eV (positive for attraction)", "methods_and_checks": ["Plane-wave PAW DFT, on periodic arrays of dislocations 1 to 4 nm apart. r²SCAN relaxed the structures, and the other methods are single points. This kind of calculation missed its small check against measurements. In Si, r²SCAN binds neutral O 44% and neutral B 90% more strongly than measured, and neutral Au 53% more weakly, though measurements average over sites. A weaker check of sites, mostly against images of nitride alloys, passed with 9 of 10: in eight cases in GaN, AlN and diamond (four from one experiment) r²SCAN puts the solute on the observed side of the core, as its size alone would, and in GaN it picks the dislocation that gathers more Al, but not the one that gathers more Mg. Binding energies in other hosts, and the charge levels, are unchecked."], "members": [{"member": "30° Shockley partial", "r²SCAN": 0.64, "HSE06": 0.61, "dielectric-dependent r²SCAN hybrid": 0.64}, {"member": "90° Shockley partial (double period)", "r²SCAN": 0.63, "HSE06": 0.58, "dielectric-dependent r²SCAN hybrid": 0.63}, {"member": "90° Shockley partial (single period)", "note": "Its record lists doubts.", "r²SCAN": 0.66, "HSE06": 0.61, "dielectric-dependent r²SCAN hybrid": 0.66}, {"member": "Frank partial of interstitial type", "r²SCAN": 0.79, "HSE06": 0.71, "dielectric-dependent r²SCAN hybrid": 0.76}, {"member": "Frank partial of vacancy type", "r²SCAN": 0.69, "HSE06": 0.66, "dielectric-dependent r²SCAN hybrid": 0.68}, {"member": "perfect 60° dislocation (glide set)", "note": "In r²SCAN the clean cell would itself take up charge at that Fermi level, so the neutral line isn't the true reference there.", "r²SCAN": 0.48, "HSE06": 0.4, "dielectric-dependent r²SCAN hybrid": 0.45}, {"member": "Lomer edge dislocation", "note": "Its record lists doubts."}, {"member": "perfect screw dislocation (glide set)", "r²SCAN": 0.72, "HSE06": 0.62, "dielectric-dependent r²SCAN hybrid": 0.7}]}]}